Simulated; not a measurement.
{"defect": "a dangling bond on Si, backed by three O", "passivant": "As in place of the Si", "place": "4.3 Å into the amorphous SiO₂ from interface 2, strained Si₀.₇₅Ge₀.₂₅(110) under SiO₂", "stack": "SiO₂ on strained Si₀.₇₅Ge₀.₂₅(110)", "series": ["one dangling bond's passivants (at H127, a dangling bond on Si, backed by three O) in a stack of SiO₂ on strained Si₀.₇₅Ge₀.₂₅(110), by the passivant", "As in place of the Si on the dangling bonds in a stack of SiO₂ on strained Si₀.₇₅Ge₀.₂₅(110)", "As in place of the X (X is the site's own atom), at the dangling bond that H127 leaves in a stack of SiO₂ on Si(110), and in stacks of the same bonding, by the channel's share of Ge"], "model": "The clean cell has 231 atoms and is 10.9 × 11.5 Å in the plane. It repeats 19 Å of Si₀.₇₅Ge₀.₂₅ and 12 Å of amorphous SiO₂, with no vacuum. In the plane the Si₀.₇₅Ge₀.₂₅ has r²SCAN's lattice constant of Si (a = 5.444 Å). The alloy has its share of Ge in each plane, at random, but its atoms that bond to the film's anions are all Si, and so are those that bear H. Its band edges are those of a 16-atom cell, which in r²SCAN lay within 0.06 eV (about 10% of the gap) of the mean of six random 64-atom ones. The film is one small, fully bonded network of about 2.3 g/cm³, which stands in for the glass. The channel's atoms with one, two and three bonds to O number 10, 1 and 0 at interface 1, and 10, 0 and 0 at interface 2. The cell has the bonds of a model of SiO₂ on Si(110). That is one of 48 networks that were annealed by switching bonds under a model of springs, with six H atoms on chosen sorts of site. The learned potential PET-MAD relaxed the lowest, and r²SCAN chose among eight for a low energy, a clean gap, a small field in the channel and a usual density. The cell was aged until 47 anneals and pushes with PET-MAD proposed nothing that r²SCAN put 0.01 eV lower. r²SCAN then relaxed its atoms and its period. A real interface has many local structures, and this is only one.", "method": "Plane-wave PAW DFT in our DFT code, with waves that fade out about a cutoff of 510 eV and end at 561, the one k-point (¼, ¼, ¼) and 0.01 eV of Gaussian smearing. The meta-GGA r²SCAN and the screened hybrid HSE06 each relaxed all the atoms, at a fixed lattice. The learned potential PET-MAD, which knows no charge, relaxed 22 starts of the bare defect and 14 with the passivant, and proposed their forms. Rough neutral single points, and then the relaxed states' orbitals, suggested which charges could be stable with the Fermi level between about -1.6 and 2.5 eV on HSE06's scale below. No charge past ±4 was tried, nor past ±2 in a cell that differs from the clean one only by an O atom or an added H. r²SCAN relaxed the likeliest forms, and any that were built by rule, with the charge +1, 0 or −1 when bare and 0 or −2 with the passivant. HSE06 relaxed the lowest of them, and further starts. Each charge's lowest state was then solved again with a free spin and a search for lower electronic states. A charge counts only if it stays at the defect, and its periodic images are removed by this study's own solution of Komsa and Pasquarello's model for layered dielectrics. The single points are only of the charges that HSE06 holds. So small a cell can't show a shallow level. A layer's band edges are calculated apart, in the same functional on a k-mesh, and lined up by the potential at its inner atoms. They are the bulk material's, and lack a thin layer's confinement, though a monolayer's are those of the lone sheet. A crystal's have r²SCAN's shift from spin–orbit coupling, which nothing else has, and a glass's lie in the tails of its bands. No energy has vibrations or temperature.", "known_errors": "Against 10 measured activation energies of H₂'s reaction with dangling bonds and of the H's loss, with zero-point terms, HSE06 was 0.35 eV off on average (16% of their size). That missed our marks, but beat predicting no change between like cases. The others' mean misses were: HISS 0.36 eV (17%), r²SCAN 0.39 eV (18%). At the Si and Ge of a channel, its barriers counted from H₂ in the gas were on average 0.33 eV too low (21%), and its energies to free an H atom 0.48 eV too high (18%). Some of the measured barriers count from H₂ dissolved in the oxide, which could move that first error by 0.1 eV (6%) either way. Those are all in Si, SiGe, SiC or SiO₂, and no other material's, passivant's or step's energy was checked. r²SCAN's anharmonic X–H stretches were on average 2.6% from 12 measured ones, some of them on free surfaces. That failed our check, as it did no better between like cases than predicting no change. Against 10 measured levels of dangling bonds at Si and SiC under SiO₂, HSE06 was 0.58 eV off on average (28% of the gap). That failed our check, as it did no better between like cases than predicting no change. On Si its +1/0 levels were on average 0.31 eV too low (28%), and its 0/−1 levels 0.13 eV too high (12%). On SiC those of a C adatom over a second-layer C, which may not be the measured centre, were 2.01 eV too high (62%). Against 46 measured levels of main-group defects in bulk crystals, placed in the middle of such stacks' channels, HSE06 gave a value for 43, and was 0.13 eV off on average (7% of the gap). That missed our marks, but beat predicting no change between like cases. Against 24 measured levels of transition metals placed likewise, HSE06 was 0.18 eV off on average (13% of the gap). That passed our check. Against 9 measured levels in insulators, which are less surely assigned, HSE06 gave a value for 7, and was 0.54 eV off on average (8% of the insulator's calculated gap), mostly too low. That missed our marks, but beat predicting no change between like cases. Against 36 measured valence offsets at insulators, HSE06 was 0.73 eV off on average (36% of their size), mostly too low. That missed our marks, but beat predicting no change between like cases. HSE06's isotropic hyperfine couplings were a median of 22% from 9 measured ones. That missed our marks, but beat predicting no change between like cases. A 4×4 k-mesh moved r²SCAN's formation energies of seven defects by up to 0.03 eV (about 1%) in a stack on Si that is 12 Å wide, and a Si vacancy's by 0.18 eV (about 5%) in one of 11 Å. The search for forms had one round unless the method says two, and it can miss a lower one, above all in a glass. After one round, a harder search put some charge over 0.1 eV lower in r²SCAN in 18 of 70 random defects, by 0.55 eV on average (19% of those formation energies) and up to 1.3. After two, a third round did so in 8 of 50 others, by 0.47 eV on average (23% of those formation energies) and up to 1.0. A state with fewer than two unpaired electrons had our DFT code's light search for lower electronic states, and its standard one lowered none of 180 such states. In 139 defects, VASP's r²SCAN levels on the same structures differed by 0.02 eV on average (0.8% of the first layer's HSE06 gap). In 73 cases drawn at random, a wider search from another seed found a passivated form over 0.1 eV lower in r²SCAN for 21, by up to 3.44 eV (74% of its binding energy). In 69 cases, VASP's r²SCAN binding energy on the same structures differed by 0.03 eV on average (0.5%).", "notes": ["Bare: In r²SCAN the search found a lower electronic state for charge −1, whose energy is given without a relaxation of its own.", "Bare: The defect may have further levels in its own layer's wider gap, since a charge whose orbital lies in the bands of Si₀.₇₅Ge₀.₂₅ can't be kept on it here.", "Bare: At a level outside the gap of Si₀.₇₅Ge₀.₂₅, one of the two charges would in time give its carrier to those bands. It stays at the defect here, since this thin cell's gap is wider or its own atoms hold it.", "With the passivant: Other charges were tried only in r²SCAN, which gave none that HSE06 took up. This cell can't show a shallow level.", "With the passivant: The defect may have further levels in its own layer's wider gap, since a charge whose orbital lies in the bands of Si₀.₇₅Ge₀.₂₅ can't be kept on it here.", "Bare: In a separate study of the same states, a cell of twice the area moved HSE06's level +1/0 by -0.12 eV (13% of the gap). So the levels aren't converged to better than that."], "conventions": "Edges, levels and orbitals count from each functional's own valence edge of Si₀.₇₅Ge₀.₂₅, where that layer comes nearest to the bare defect. A built-in field makes that edge vary with depth, which moves any energy that changes the charge. A binding energy is what it takes to remove the passivant, and a reaction energy is negative where passivation gives energy off. A solid element has its r²SCAN structure, with rVV10 for As, a dense k-mesh, and no spin unless it's Cr, Mn, Fe, Co or Ni. An energy at an edge or at mid-gap has the Fermi level there in Si₀.₇₅Ge₀.₂₅, and each defect in its lowest held charge. Atoms keep their numbers in the clean stack, added ones follow those, and z runs across the layers. Each near atom is at its periodic image nearest the defect, so a bond may cross the cell's edge. An IAO charge is an atom's charge in our DFT code's intrinsic atomic orbitals.", "band_edges_eV": {"HSE06": {"Si₀.₇₅Ge₀.₂₅": {"valence": 0.0, "conduction": 0.9}, "amorphous SiO₂": {"valence": -3.86, "conduction": 3.61}}, "HISS": {"Si₀.₇₅Ge₀.₂₅": {"valence": 0.0, "conduction": 1.16}, "amorphous SiO₂": {"valence": -4.38, "conduction": 4.16}}, "TASK": {"Si₀.₇₅Ge₀.₂₅": {"valence": 0.0, "conduction": 0.82}, "amorphous SiO₂": {"valence": -3.62, "conduction": 4.88}}, "r²SCAN": {"Si₀.₇₅Ge₀.₂₅": {"valence": 0.0, "conduction": 0.55}, "amorphous SiO₂": {"valence": -3.26, "conduction": 3.1}}, "G₀W₀ from HSE06, in the bulk crystal, on HSE06's scale, with no like correction to the defect's levels": {"known_error": "G₀W₀'s edges aren't shown to be better than the hybrids'. It has no vertex terms or vibrations, its gap of Si is 1.41 eV, or 26% over the 1.12 measured at room temperature, and a start from r²SCAN made seven crystals' gaps 6 to 15% narrower.", "Si₀.₇₅Ge₀.₂₅": {"valence": -0.55, "conduction": 0.61}}}, "reaction_energy_at_mid-gap_eV": {"exchanging atoms with grey As and Si": {"HSE06": 1.82, "HISS": 2.11, "r²SCAN": 1.87}}, "effect on the gap of Si₀.₇₅Ge₀.₂₅": {"bare, it has a deep level in the gap; with the passivant, it is neutral across the gap": ["HSE06", "HISS", "r²SCAN"]}, "lowest_held_charges_as_the_Fermi_level_rises_through_that_gap": {"bare": {"HSE06": ["+1", "0"], "HISS": ["+1", "0"], "TASK": ["0"], "r²SCAN": ["+1", "0"]}, "passivated": {"HSE06": ["0"], "HISS": ["0"], "r²SCAN": ["0"]}}, "charge_transition_levels_eV": {"bare": {"0/−1": {"HSE06": 1.73, "HISS": 2.1, "TASK": 1.83, "r²SCAN": 1.35}}, "passivated": "No deep level was found."}, "agreement_of_the_functionals": {"all_give_the_reaction_with_the_elements_one_sign": true, "all_give_one_effect_on_the_gap": true}, "bare_at_mid-gap_in_HSE06": [{"charge": "+1", "net_spin_moment_mu_B": 0, "atoms": [{"atom": "Si126", "bonds_angstrom": {"O208": 1.567, "O204": 1.585, "O172": 1.593, "O168": 1.815}, "bond_angles_degrees": [101.8, 105.2, 109.5, 112.2, 113.9, 114.4], "iao_charge": 1.84, "iao_charge_in_the_clean_stack": 1.58}], "new_bonds_angstrom": {"Si126–O168": 1.81}, "largest_move_of_a_host_atom_angstrom": {"within 5 Å": 1.83, "beyond": 0.72}, "included_correction_for_periodic_images_eV": 0.11}], "passivated_in_HSE06": [{"charge": "0", "net_spin_moment_mu_B": 0, "atoms": [{"atom": "As232", "bonds_angstrom": {"O208": 1.735, "O172": 1.763, "O204": 1.79}, "bond_angles_degrees": [94.2, 95.7, 96.9], "iao_charge": 1.36}], "new_bonds_angstrom": {"O172–As232": 1.76, "O204–As232": 1.79, "O208–As232": 1.74}, "largest_move_of_a_host_atom_angstrom": {"within 5 Å": 0.09, "beyond": 0.03}, "localised_orbitals": [{"eV": -3.13, "spin": "both", "filling": 1.0, "share_on_the_near_atoms": 0.48, "largest_shares": {"As232": 0.21, "O204": 0.1, "O172": 0.08, "O208": 0.06}}], "included_correction_for_periodic_images_eV": 0.0, "near_atoms_angstrom": {"As232": [0.0, 0.0, 0.0], "O208": [-1.47, -0.88, 0.27], "O172": [0.66, -0.37, 1.59], "O204": [0.83, -1.31, -0.89], "Si139": [0.46, -1.53, -2.45], "O194": [0.22, -0.07, -3.07], "Si143": [2.13, -0.42, 2.22], "Si147": [-2.67, -1.92, 0.38], "O164": [1.35, 3.13, 0.76], "O212": [3.07, 0.79, 1.68], "O210": [-0.94, -2.32, -2.64], "O199": [2.89, -1.8, 1.85], "O218": [-0.85, 3.16, 2.21], "O196": [-3.04, 1.83, 1.97], "O215": [-3.91, -1.21, -0.39], "Si132": [0.9, 1.15, -3.86], "O190": [2.23, 1.59, -3.08]}}], "charges_tried_and_not_held_with_the_passivant": {"r²SCAN": {"−2": "an electron lay in the stack's own empty states, wholly or in part"}}, "run_times": ["r²SCAN relaxation in our DFT code, 9 runs (230 to 231 atoms): 51 to 594 s each on 16 vCPUs (AMD EPYC, Intel Xeon).", "search of the defect's forms with the learned potential PET-MAD, 2 runs (230 atoms): 173 to 583 s each on 16 vCPUs (AMD EPYC).", "r²SCAN single point with a search for lower states in our DFT code, 4 runs (230 to 231 atoms): 155 to 1,405 s each on 16 vCPUs (AMD EPYC, Intel Xeon).", "r²SCAN rough single points on the proposed forms in our DFT code, 5 runs (230 atoms): 26 to 98 s each on 16 vCPUs (AMD EPYC, Intel Xeon).", "HSE06 relaxation in our DFT code (231 atoms): 279 s on 16 vCPUs (AMD EPYC).", "HSE06 single point with a search for lower states in our DFT code, 4 runs (230 to 231 atoms): 31 to 43 s each on one H200.", "HSE06 relaxation in our DFT code, 3 runs (230 atoms): 14 to 30 s each on one H200.", "HISS single point with a search for lower states in our DFT code, 4 runs (230 to 231 atoms): 48 to 75 s each on one H200.", "TASK single point with a search for lower states in our DFT code, 4 runs (230 to 231 atoms): 124 to 415 s each on 16 vCPUs (AMD EPYC, Intel Xeon).", "r²SCAN relaxation in our DFT code, 3 runs (230 atoms): 12 to 16 s each on one H100.", "r²SCAN single point with a search for lower states in our DFT code (230 atoms): 12 s on one H100.", "HSE06 relaxation in our DFT code (230 atoms): 15 s on one H100.", "HSE06 single point with a search for lower states in our DFT code (230 atoms): 34 s on one H100.", "HISS single point with a search for lower states in our DFT code (230 atoms): 48 s on one H100."]}